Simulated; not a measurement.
{"formula": "C16H16BrNO5", "space_group": "P2_1", "property": "band gap", "method": {"name": "HSE06, without phonons or spin–orbit coupling, but for the values that name the coupling", "program": "dft", "known_error": "In our tests on crystals of molecules or rare-gas atoms, HSE06's gap was 2 to 4.6 eV narrower than our G₀W₀'s and 3.8 narrower than one measured band gap, though 0.3 above one edge of absorption."}, "notes": ["Coordinates of k are in the reciprocal axes of the conventional cell."], "structure": {"cell": {"a": 7.706, "b": 7.866, "c": 12.375, "beta": 100.45}, "sites": [["C", "2a", 0.0321, 0, 0.1271], ["C", "2a", 0.0503, 0.0818, 0.2276], ["C", "2a", 0.1305, 0.5166, 0.216], ["C", "2a", 0.1771, 0.9507, 0.0829], ["C", "2a", 0.2191, 0.1141, 0.2855], ["C", "2a", 0.2562, 0.6482, 0.507], ["C", "2a", 0.2597, 0.6334, 0.3835], ["C", "2a", 0.2669, 0.0415, 0.6693], ["C", "2a", 0.3051, 0.8753, 0.6302], ["C", "2a", 0.3445, 0.9841, 0.1423], ["C", "2a", 0.3415, 0.0502, 0.79], ["C", "2a", 0.3681, 0.065, 0.2442], ["C", "2a", 0.3895, 0.7772, 0.7128], ["C", "2a", 0.4063, 0.8677, 0.8207], ["C", "2a", 0.4248, 0.5685, 0.5705], ["C", "2a", 0.446, 0.5995, 0.6947], ["H", "2a", 0.0285, 0.4241, 0.1863], ["H", "2a", 0.0638, 0.619, 0.7382], ["H", "2a", 0.0986, 0.6415, 0.1796], ["H", "2a", -0.0026, 0.6066, 0.4879], ["H", "2a", 0.1599, 0.8845, 0.0049], ["H", "2a", 0.1176, 0.3878, 0.612], ["H", "2a", 0.2566, 0.4738, 0.1985], ["H", "2a", 0.2312, 0.1776, 0.3643], ["H", "2a", 0.2438, 0.0967, 0.8367], ["H", "2a", 0.3248, 0.8045, 0.8729], ["H", "2a", 0.3594, 0.5111, 0.7286], ["H", "2a", 0.4247, 0.4322, 0.5538], ["H", "2a", 0.4592, 0.9437, 0.1095], ["H", "2a", 0.4502, 0.1418, 0.8026], ["H", "2a", 0.4588, 0.3638, 0.1327], ["H", "2a", 0.4659, 0.1243, 0.4623], ["O", "2a", 0.1102, 0.5755, 0.5391], ["O", "2a", 0.1387, 0.526, 0.3329], ["O", "2a", 0.151, 0.2987, 0.6676], ["O", "2a", 0.2541, 0.8306, 0.5237], ["O", "2a", 0.3656, 0.708, 0.3403], ["N", "2a", 0.1815, 0.1555, 0.6072], ["Br", "2a", 0.1982, 0.4496, 0.9518]], "relaxed_in": "r²SCAN+rVV10", "starting_structure": "a measured one from the Crystallography Open Database"}, "values": {"band_gap_eV": 4.2, "gap_type": "indirect", "valence_top_at": "zone-boundary point k = (0, 0.5, 0.5)", "conduction_bottom_at": "zone-boundary point k = (0, 0, 0.5)", "least_direct_gap_eV": 4.27, "least_direct_gap_at": "zone-boundary point k = (0.5, 0.5, −0.5)", "band_gap_with_spin_orbit_eV": 4.2}, "ground_state": {"method": "r²SCAN+rVV10", "program": "dft", "energy_above_hull_meV_per_atom": 293, "band_gap_eV": 3.29, "magnetic_order": "none"}, "notes_on_the_results": {"notes": ["Spin–orbit coupling doesn't change the gap in r²SCAN on this structure, and so is taken not to change HSE06's.", "The remaining notes are on the crystal's structure and ground state.", "Its volume ends 6% smaller than in the measured structure from which it began. The calculation leaves out thermal and zero-point expansion."]}, "run_times": {"this_property": ["HSE06 single point with band energies (78 atoms, 12 k-points, bands at 6 k-points): 59 s on 32 vCPUs (Intel Xeon).", "r²SCAN single point, 2 runs (78 atoms): 10 s (12 k-points) and 20 s (60 k-points) on 16 vCPUs (AMD EPYC).", "r²SCAN single point with band energies, 3 runs (78 atoms, 12 k-points): from 19 s (bands at 10 k-points) to 51 s (bands at 43 k-points) on 16 vCPUs, summing to 92 s.", "r²SCAN+SOC single point with band energies (78 atoms, 12 k-points, with a search for the band edges over many further k-points): 2.9 min on 16 vCPUs (AMD EPYC).", "Together these used 1.8 vCPU-hours.", "Of these, the runs added for a study of the band edges with spin–orbit coupling (methods run: r²SCAN, r²SCAN+SOC) used 79 vCPU-minutes.", "A calculation may also rest on runs that weren't added for it."]}}